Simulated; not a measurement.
{"formula": "Ba4HfO6", "space_group": "R-3c", "property": "core-level binding energy in X-ray photoemission", "of": {"line": "Ba 3d5/2"}, "method": {"name": "HSE06 without the valence electrons' spin–orbit coupling, with a core electron taken out of one atom in a supercell of 44 atoms, and the valence electrons relaxed (ΔSCF)", "program": "dft", "known_error": "In our tests without moments, this calculation in HSE06 put 15 measured lines of elements past Ti too low by 0.4 to 2.8 eV, and in our runs it put the 3d lines of Ba and Cs about 5 eV below estimates that add r²SCAN's shift to the metal's measured line, so only differences between one element's crystals should be set against measurements."}, "notes": ["The hole leaves the supercell charged. The DFT code adds 0.56 eV for its periodic images, with the electrons' permittivity of 3.9 to 4.2 that it gives in r²SCAN.", "Counted from the valence band's top, an energy tells as much of that top as of the atom's charge, and a spectrum that is counted from the Fermi level would lie higher.", "The sites of Ba are numbered as the structure lists them, and a value without a site is the mean over its atoms.", "The energies are the calculation's own, with no measured line to set their scale. In the supercell, the DFT code's search for a lower state of the electrons was off. Satellites, vibrations and surfaces are left out.", "The remaining notes are on the crystal's structure and ground state.", "The gap in r²SCAN is typically 20 to 30% too narrow, by our tests."], "structure": {"cell": {"a": 10.391, "c": 12.909}, "sites": [["Ba", "6a", 0, 0, 0.25], ["Ba", "18e", 0.3612, 0, 0.25], ["Hf", "6b", 0, 0, 0], ["O", "36f", 0.0229, 0.1762, 0.4043]], "relaxed_in": "r²SCAN", "starting_structure": "a calculated one from the Alexandria database"}, "values": {"binding_energy_from_the_valence_band_top_eV": 773.51, "binding_energy_from_the_valence_band_top_by_site_eV": {"Ba1": 773.09, "Ba2": 773.65}, "counted_from": "the valence band's top"}, "ground_state": {"method": "r²SCAN", "program": "dft", "energy_above_hull_meV_per_atom": 58, "magnetic_order": "none"}, "notes_on_the_results": {"notes": ["The same calculation in plain r²SCAN gives a mean of 777.05 eV. Part of that difference is the core's own, and alike in all of the element's crystals."]}, "run_times": {"this_property": ["HSE06 single point (22 atoms, 18 k-points): 21 s on 16 vCPUs (AMD EPYC).", "r²SCAN DFPT permittivity and Born charges with their ground state (22 atoms, 3×3×3 k-mesh, further k-points of its own for the field's response): 22 s on 16 vCPUs (AMD EPYC).", "pydefect, image-charge correction: 2 s on 4 vCPUs (Intel Xeon).", "HSE06 ΔSCF core-level binding energy from a ground state and a spin-polarised core-hole run, 2 runs (44 atoms, 9 k-points): 12 to 20 min each on 16 vCPUs (AMD EPYC).", "r²SCAN single point (22 atoms, 18 k-points): 10 s on 4 vCPUs (AMD EPYC).", "r²SCAN ΔSCF core-level binding energy from a ground state and a spin-polarised core-hole run, 2 runs (44 atoms, 9 k-points): 41 to 63 s each on 16 vCPUs (AMD EPYC).", "Together these used 9.2 vCPU-hours."]}}